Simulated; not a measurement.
{"formula": "InZr2S4", "space_group": "P2/m", "property": "electric field gradients and quadrupole couplings", "method": {"name": "r²SCAN+rVV10", "program": "dft", "known_error": "In our tests on 74 crystals, 83 quadrupole couplings of various elements lay typically 10% from the measured ones, and within 25% four times in five, though small ones can be far off."}, "notes": ["The gradients are for atoms at rest. Vzz is the tensor's principal value of largest size. A coupling is the size of eQVzz/h, for the isotope's tabulated quadrupole moment Q (Stone, IAEA, INDC(NDS)-0833, 2021). A site's number counts its element's sites in the structure's order.", "Spin–orbit coupling is left out, which can move the gradients at and beside In. In our tests it moved some heavy elements' by next to nothing, and Bi's in Bi₂Se₃ by over half."], "caution": "Some of these results are doubtful; see the notes after them.", "values": {"sites": {"In": {"Vzz_1e21_V_per_m2": 3.47, "asymmetry": 0.78, "Vzz_axis": "at 70° to its shortest bond (to S)", "isotope": "115In", "quadrupole_coupling_size_MHz": 64.8, "highest_NQR_line_MHz": 10.2}, "Zr1": {"Vzz_1e21_V_per_m2": -2.52, "asymmetry": 0.25, "isotope": "91Zr", "quadrupole_coupling_size_MHz": 10.7, "highest_NQR_line_MHz": 3.17}, "Zr2": {"Vzz_1e21_V_per_m2": -2.22, "asymmetry": 0.72, "isotope": "91Zr", "quadrupole_coupling_size_MHz": 9.46, "highest_NQR_line_MHz": 2.62}, "S1": {"Vzz_1e21_V_per_m2": 1.82, "asymmetry": 0.2, "isotope": "33S", "quadrupole_coupling_size_MHz": 3.05, "highest_NQR_line_MHz": 1.54}, "S2": {"Vzz_1e21_V_per_m2": 1.74, "asymmetry": 0.82, "isotope": "33S", "quadrupole_coupling_size_MHz": 2.92, "highest_NQR_line_MHz": 1.61}}}, "structure": {"cell": {"a": 6.279, "b": 3.613, "c": 7.766, "beta": 92.15}, "sites": [["In", "1a", 0, 0, 0], ["Zr", "1c", 0, 0, 0.5], ["Zr", "1h", 0.5, 0.5, 0.5], ["S", "2m", 0.3242, 0, 0.3055], ["S", "2n", 0.1759, 0.5, 0.6957]], "relaxed_in": "r²SCAN+rVV10", "starting_structure": "a calculated one from the Alexandria database"}, "ground_state": {"method": "r²SCAN+rVV10", "program": "dft", "energy_above_hull_meV_per_atom": 43, "magnetic_order": "none"}, "notes_on_the_results": {"notes": ["By Löwdin's projections, In's p orbital along the axis of Vzz holds 0.27 electrons, and the two across it 0.36 each on average. These counts move charge from anions to cations, so they compare only between sites with like neighbours, and to about 0.03 electron. In our tests an imbalance of under 0.2 electron followed the gradient poorly.", "At Zr1, Zr2, S1 and S2, a coarser mesh of k-points may change the gradient by up to a quarter, or by 0.04 × 10²¹ V/m² where it is small.", "Where the asymmetry is near 1, Vzz's sign and axis say little."]}, "run_times": {"this_property": ["r²SCAN+rVV10 single point with electric field gradients, 2 runs (7 atoms): 15 s (1,008 k-points) and 25 s (2,184 k-points) on 16 vCPUs (AMD EPYC).", "r²SCAN+rVV10 single point (7 atoms, 490 k-points): 11 s on 16 vCPUs (AMD EPYC).", "Together these used 14 vCPU-minutes."]}}